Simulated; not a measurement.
{"title": "First ligand exchange, on Ge(100)-(2×1), with one SH and one H on each dimer, and every SH on the same side of the row: SiH₃(NiPr₂) binds at S–H and loses NiPr₂ as HNiPr₂", "sort": "first ligand exchange", "process": "Steps of this sort occur in a precursor's half-cycle of atomic layer deposition. These molecules and this surface are one of many combinations that were calculated for comparison, and need not be a working process.", "equation": "S–H* + SiH₃(NiPr₂) → S–SiH₃* + HNiPr₂", "notation": "A star marks what is bound to the surface. NiPr₂ is diisopropylamido.", "surface": "Ge(100)-(2×1), with one SH and one H on each dimer, and every SH on the same side of the row", "molecules": ["SiH₃(NiPr₂), (diisopropylamino)silane (DIPAS)", "HNiPr₂, diisopropylamine"], "series": [{"series": "on several surfaces: SiH₃(NiPr₂) binds at X–H and loses NiPr₂ as HNiPr₂", "what_changes": "the surface", "here": "Ge(100)-(2×1), with one SH and one H on each dimer, and every SH on the same side of the row"}], "method": {"slab": "The slab was cut from the bulk crystal, with 7 atomic layers and an H-capped back. The lowest 2 layers and their H are held. The best arrangements from annealing with the learned potential PET-MAD-S were at most 0.01 eV lower in DFT. The cell has r²SCAN+rVV10's own lattice constants. For this record DFT relaxed all but the 32 held atoms of the slab's 84 (Ge₅₆H₂₄S₄), in a periodic cell of 11.31 by 11.31 Å at 90° (1.28 nm²) that is 30 Å high.", "dft": "Plane-wave PAW DFT in our DFT code, with a cutoff of 510 eV (around which the plane waves fade out), a 2×2 mesh of k-points shifted from Γ by 0.5 and 0.5 of a step, Gaussian smearing of 0.01 eV and a dipole correction. Each gas is one molecule in a box, at the same cutoff. Structures were converged on r²SCAN+rVV10's own forces, to 0.03 eV/Å unless a doubt says otherwise, by our optimiser, in which a learned potential only chooses the next point. Each energy is then a single point with a search for lower electronic states, magnetic ones included. The values in HSE06-D3(BJ), rev-vdW-DF2, RPBE and ωB97M-V are such single points on r²SCAN+rVV10's structures, and not those methods' own minima or saddles. RPBE has no dispersion term, so can put a state that dispersion binds, as it does a large adsorbed molecule, far too high.", "search": "Paths were searched with the potential PET-MAD (PET-MAD-S 1.6, learned from r²SCAN without spin), with D3(BJ) added. From 1 choice of reacting atoms it relaxed 221 poses with the bonds half made, tried to climb from 42 of them to saddles, and drove the bonds from 20 other starts, and found 3 paths, repeats included. A second learned potential made 132 further searches for saddles and relaxed 200 poses of the adsorbed gas. The path that is given began as the second potential's proposal. 4 of the lowest paths were then tried in DFT. The record gives one that runs downhill from the gas if there is one, and otherwise the lowest, preferring those without side reactions. Each saddle has a negative curvature in DFT, and was followed down on both sides. A lower path, or another reaction altogether, may exist. Any barrier between the gas and the path's start wasn't searched for in DFT.", "clusters": "A value “on a cluster” is the slab's in ωB97M-V, plus the named method's less ωB97M-V's on C6H21GeNSSi, which is cut from each structure around the reacting atoms, with H on its 3 cut bonds. A gas is its own cluster. Those runs are our DFT code's, all-electron and scalar-relativistic, with the functionals in x2c-TZVPPall with added diffuse functions, and with no counterpoise correction. CCSD(T) is on restricted Hartree–Fock orbitals, with a frozen core and frozen natural orbitals, in x2c-TZVPPall, and MP2 adds the step to x2c-QZVPPall with diffuse functions, without extrapolating. Whatever the cluster leaves out, such as most of a molecule's binding by dispersion, stays the hybrid's. As a test of the cut, the change from r²SCAN+rVV10 to ωB97M-V in the barrier differs by 0.03 eV between cluster and slab, or 9% of that value.", "zero_point_terms": "They are harmonic, from the vibrations of 12 atoms at and around the reacting bonds, with all the others held. Each is for r²SCAN+rVV10's own states, and needn't suit a method whose value is between others. None is given for a value whose free molecule isn't wholly among those atoms.", "warnings": "The optimiser's points go through the program's interface for dynamics, which can warn of a trajectory's energy whenever the search jumps to an unrelated structure. A real change of electronic state at a given structure shows against its single point, and is then listed as a doubt."}, "known_errors": ["This sort of step missed our check against measurements. Against 4 measured apparent activation energies, of silanes with silica's OH and of water with Al–CH₃, with zero-point terms added, r²SCAN+rVV10 was off by 0.27 eV on average (31% of their mean size), and too low in 2. On the same structures the error was 0.26 eV (30%) in HSE06-D3(BJ), 0.28 eV (33%) in rev-vdW-DF2, 0.48 eV (56%) in RPBE. Of 5 differences over 0.3 eV between those cases, r²SCAN+rVV10 had the right sign in 3, and was off by 0.45 eV (55%) on average. One reference was measured in supercritical CO₂, and one is our slope through two measured rates. No barrier of a metal precursor, or on a nitride, was checked. As a rough test of energies, one molecule's ligand exchanges in r²SCAN+rVV10 released this share of a whole cycle's measured heat, which includes the film's condensation: 72% for Al₂O₃.", "In 97 random steps of this kind, searched with one potential, a second search with twice the tries found a path more than 0.1 eV lower, or one with no barrier, in 16, where barriers averaged 0.9 eV. Three slower ones hadn't ended, and neither search can find a mechanism that wasn't among its routes.", "On our structures, mostly of non-metals, VASP's single points repeated 133 of r²SCAN+rVV10's barriers to 0.008 eV on average (1% of their mean size), and 159 reaction energies to 0.012 eV (1%). A finer k-mesh moved such values by under 0.01 eV on average (under 1%), and by 0.17 eV at most.", "Energies are electronic ones, extrapolated to no smearing, with no zero-point, thermal or entropy terms and no spin–orbit coupling. They hold for this slab and coverage, and the slab's size wasn't varied for this case."], "reacting_bonds": {"site_and_mechanism": "at an SH bonded to one Ge, with that group's own hydrogen", "bonds_to_form": ["H74–N92", "Si85–S73"], "bonds_to_break": ["S73–H74"], "bonds_free_to_break_or_stay": ["Si85–N92"]}, "outcome": "Two saddles were found on the path. The path's largest rise is from the path's end to the products apart.", "values": [{"quantity": "barrier", "definition": "The energy of saddle 1 less that of the path's start. It's the path's largest rise from a minimum to a later saddle.", "eV": {"r²SCAN+rVV10": 0.29, "CCSD(T) on a cluster": 0.47, "HSE06-D3(BJ)": 0.38, "rev-vdW-DF2": 0.3, "RPBE": 0.68, "ωB97M-V": 0.51}, "agreement": "The slab's 4 methods with dispersion span 0.22 eV, or 76% of r²SCAN+rVV10's value.", "zero_point_term_to_add_eV": {"r²SCAN+rVV10": -0.04}}, {"quantity": "saddle's energy from the gas", "definition": "The energy of saddle 1 less that of the reactants apart. It's negative where the saddle lies below the gas's level.", "eV": {"r²SCAN+rVV10": -0.23, "CCSD(T) on a cluster": -0.18, "HSE06-D3(BJ)": -0.28, "rev-vdW-DF2": -0.19, "RPBE": 1.03, "ωB97M-V": -0.13}, "agreement": "The slab's 4 methods with dispersion agree on the sign, and span 0.15 eV, or 65% of r²SCAN+rVV10's value. RPBE, without dispersion, has the opposite sign to r²SCAN+rVV10."}, {"quantity": "reverse barrier", "definition": "The energy of saddle 1 less that of the path's end. It's the largest such rise on the way back from the path's end.", "eV": {"r²SCAN+rVV10": 0.72, "CCSD(T) on a cluster": 0.87, "HSE06-D3(BJ)": 0.86, "rev-vdW-DF2": 0.66, "RPBE": 0.77, "ωB97M-V": 0.94}, "agreement": "The slab's 4 methods with dispersion span 0.28 eV, or 39% of r²SCAN+rVV10's value.", "zero_point_term_to_add_eV": {"r²SCAN+rVV10": -0.17}}, {"quantity": "largest rise", "definition": "Each method's own largest rise from one state to a later one, between the reactants and the products, among the states that it calculated. In r²SCAN+rVV10 it's from the path's end to the products apart.", "eV": {"r²SCAN+rVV10": 0.44, "CCSD(T) on a cluster": 0.5, "HSE06-D3(BJ)": 0.5, "rev-vdW-DF2": 0.39, "RPBE": 1.03, "ωB97M-V": 0.53}, "agreement": "The slab's 4 methods with dispersion span 0.14 eV, or 32% of r²SCAN+rVV10's value."}, {"quantity": "adsorption energy", "definition": "The energy of the path's start less that of the reactants apart. It's negative where the gas binds, before it reacts. Only places near the reacting sites were searched.", "eV": {"r²SCAN+rVV10": -0.53, "CCSD(T) on a cluster": -0.65, "HSE06-D3(BJ)": -0.66, "rev-vdW-DF2": -0.49, "RPBE": 0.35, "ωB97M-V": -0.64}, "agreement": "The slab's 4 methods with dispersion agree on the sign, and span 0.17 eV, or 32% of r²SCAN+rVV10's value. RPBE, without dispersion, has the opposite sign to r²SCAN+rVV10."}, {"quantity": "reaction energy", "definition": "The energy of the products apart less that of the reactants apart. It's negative where the step releases energy. The surface after was relaxed from this path's end, and may not be in its lowest form.", "eV": {"r²SCAN+rVV10": -0.51, "CCSD(T) on a cluster": -0.54, "HSE06-D3(BJ)": -0.64, "rev-vdW-DF2": -0.45, "RPBE": -0.22, "ωB97M-V": -0.54}, "agreement": "The slab's 4 methods with dispersion agree on the sign, and span 0.19 eV, or 37% of r²SCAN+rVV10's value. RPBE, without dispersion, has the same sign as r²SCAN+rVV10."}, {"quantity": "reaction energy before anything leaves", "definition": "The energy of the path's end less that of the reactants apart.", "eV": {"r²SCAN+rVV10": -0.95, "CCSD(T) on a cluster": -1.05, "HSE06-D3(BJ)": -1.14, "rev-vdW-DF2": -0.85, "RPBE": 0.26, "ωB97M-V": -1.07}, "agreement": "The slab's 4 methods with dispersion agree on the sign, and span 0.29 eV, or 31% of r²SCAN+rVV10's value. RPBE, without dispersion, has the opposite sign to r²SCAN+rVV10."}, {"quantity": "desorption energy of what leaves", "definition": "The energy of the products apart less that of the path's end. It includes the surface's relaxation afterwards, and no barrier to it was searched for.", "eV": {"r²SCAN+rVV10": 0.44, "CCSD(T) on a cluster": 0.5, "HSE06-D3(BJ)": 0.5, "rev-vdW-DF2": 0.39, "RPBE": -0.48, "ωB97M-V": 0.53}, "agreement": "The slab's 4 methods with dispersion agree on the sign, and span 0.14 eV, or 32% of r²SCAN+rVV10's value. RPBE, without dispersion, has the opposite sign to r²SCAN+rVV10."}], "rate_constants": {"about": "log₁₀ of rates in s⁻¹ over one saddle at one site, by harmonic transition-state theory. Each takes its method's energies, and r²SCAN+rVV10's quantum vibrations of the atoms that the zero-point terms cover, with those under 50 cm⁻¹ raised to that. The spread is that of the methods with dispersion. It isn't the whole error, since tunnelling, other paths, anharmonic motion and the other atoms' entropy are left out. None is given where a barrier is too low for the theory, or from a molecule that the method binds by under 3kT. They haven't been checked against measurements, and aren't rates of growth or etching.", "tables": [{"of": "From the path's start over saddle 1. The molecule can desorb instead, so this doesn't rank gases by how readily they react. Another stretch of the step rises by more than this barrier, so the whole step can be slower.", "rates": [{"celsius": 100, "log10_per_second": {"r²SCAN+rVV10": 8.7, "CCSD(T) on a cluster": 6.3, "HSE06-D3(BJ)": 7.5, "rev-vdW-DF2": 8.6, "RPBE": null, "ωB97M-V": 5.7}, "spread_in_decades": 3.0}, {"celsius": 200, "log10_per_second": {"r²SCAN+rVV10": 9.4, "CCSD(T) on a cluster": 7.5, "HSE06-D3(BJ)": 8.4, "rev-vdW-DF2": 9.3, "RPBE": null, "ωB97M-V": 7.1}, "spread_in_decades": 2.3}, {"celsius": 300, "log10_per_second": {"r²SCAN+rVV10": 9.9, "CCSD(T) on a cluster": 8.3, "HSE06-D3(BJ)": 9.1, "rev-vdW-DF2": 9.8, "RPBE": null, "ωB97M-V": 7.9}, "spread_in_decades": 2.0}, {"celsius": 400, "log10_per_second": {"r²SCAN+rVV10": 10.2, "CCSD(T) on a cluster": 8.9, "HSE06-D3(BJ)": 9.5, "rev-vdW-DF2": 10.1, "RPBE": null, "ωB97M-V": 8.5}, "spread_in_decades": 1.7}]}, {"of": "Backwards from the path's end over saddle 1. The molecule can desorb instead, so this doesn't rank gases by how readily they react.", "rates": [{"celsius": 100, "log10_per_second": {"r²SCAN+rVV10": 5.2, "CCSD(T) on a cluster": 3.2, "HSE06-D3(BJ)": 3.3, "rev-vdW-DF2": 6.0, "RPBE": null, "ωB97M-V": 2.1}, "spread_in_decades": 3.9}, {"celsius": 200, "log10_per_second": {"r²SCAN+rVV10": 6.8, "CCSD(T) on a cluster": 5.2, "HSE06-D3(BJ)": 5.3, "rev-vdW-DF2": 7.5, "RPBE": null, "ωB97M-V": 4.4}, "spread_in_decades": 3.1}, {"celsius": 300, "log10_per_second": {"r²SCAN+rVV10": 7.9, "CCSD(T) on a cluster": 6.6, "HSE06-D3(BJ)": 6.6, "rev-vdW-DF2": 8.4, "RPBE": null, "ωB97M-V": 5.9}, "spread_in_decades": 2.5}, {"celsius": 400, "log10_per_second": {"r²SCAN+rVV10": 8.7, "CCSD(T) on a cluster": 7.5, "HSE06-D3(BJ)": 7.6, "rev-vdW-DF2": 9.1, "RPBE": null, "ωB97M-V": 7.0}, "spread_in_decades": 2.1}]}]}, "notes": ["A separate search over sites and conformers found no product of this equation alone that lies more than 0.05 eV below this path's."], "states": {"about": "All of these are r²SCAN+rVV10's, unless a key names another method. An atom's number is its place in the cell, and a bonded neighbour is any atom within about 1.3 times the sum of the covalent radii, which at a saddle can be a mere contact. Energies count from the surface before the step, with any arriving gas far away. An imaginary wavenumber is from DFT's curvature along a direction that the optimiser's model gave, so its size is a lower limit. Stiff vibrations are the harmonic ones above 1300 cm⁻¹, of the atoms around the reacting bonds alone. Bader's charges are left out where their basins were doubtful, and on a slab with covalent bonds between like atoms, where their signs can mislead. Löwdin's are on another scale, and are too positive by the electrons that their orbitals miss, as their mean shows. A slab's gap and edges are those of the whole thin slab at its k-points, surface states and underside included, so they aren't the material's own. Those points omit Γ, so they can overstate even the slab's gap, and serve only to compare states. Where a molecule has no bound empty level, its LUMO is a state of its box. The dipole is the whole cell's, and is positive where its positive end is on top.", "in_order": [{"state": "the surface before the step", "is": "a minimum", "lengths_Å": {"S73–H74": 1.35}, "stiff_vibrations_per_cm": [2658], "bonded_neighbours_Å": {"S73": "H74 1.35, Ge49 2.26", "H74": "S73 1.35"}, "loewdin_charges_e": {"S73": -0.21, "H74": 0.16, "mean of all atoms": 0.03}, "gap_eV": {"r²SCAN+rVV10": 1.38, "HSE06-D3(BJ)": 1.78}, "band_edges_from_the_vacuum_eV": {"r²SCAN+rVV10": {"highest_filled": -5.39, "lowest_empty": -4.02}, "HSE06-D3(BJ)": {"highest_filled": -5.61, "lowest_empty": -3.83}}, "dipole_e_Å": -0.36}, {"state": "the arriving gas", "is": "a molecule of SiC₆H₁₇N", "lengths_Å": {"Si85–N92": 1.72}, "stiff_vibrations_per_cm": [1373, 1407, 2146, 2210, 2216, 3000, 3028], "bonded_neighbours_Å": {"Si85": "H87 1.48, H88 1.48, H86 1.49, N92 1.72", "N92": "C90 1.47, C93 1.47, Si85 1.72"}, "loewdin_charges_e": {"Si85": 0.83, "N92": -0.51, "mean of all atoms": 0.03}, "homo_lumo_gap_eV": {"r²SCAN+rVV10": 4.97, "HSE06-D3(BJ)": 5.33}}, {"state": "the path's start", "is": "a minimum", "energy_eV": -0.53, "lengths_Å": {"H74–N92": 4.13, "Si85–S73": 5.01, "S73–H74": 1.35, "Si85–N92": 1.71}, "stiff_vibrations_per_cm": [1368, 1401, 2095, 2193, 2214, 2647, 2990, 3026], "bonded_neighbours_Å": {"S73": "H74 1.35, Ge49 2.27", "H74": "S73 1.35", "Si85": "H87 1.48, H88 1.49, H86 1.50, N92 1.71", "N92": "C90 1.47, C93 1.47, Si85 1.71"}, "loewdin_charges_e": {"S73": -0.21, "H74": 0.14, "Si85": 0.8, "N92": -0.49, "mean of all atoms": 0.03}, "gap_eV": {"r²SCAN+rVV10": 1.39, "HSE06-D3(BJ)": 1.79}, "dipole_e_Å": -0.13}, {"state": "saddle 1", "is": "a saddle", "energy_eV": -0.23, "lengths_Å": {"H74–N92": 1.5, "Si85–S73": 3.85, "S73–H74": 1.54, "Si85–N92": 1.78}, "angles_deg": {"S73–H74–N92": 169, "Si85–N92–H74": 98, "H74–S73–Si85": 22, "N92–Si85–S73": 50}, "imaginary_wavenumber_per_cm": 668, "stiff_vibrations_per_cm": [1325, 1378, 1405, 2224, 2230, 2290, 2989, 3073], "bonded_neighbours_Å": {"S73": "H74 1.54, Ge49 2.23", "H74": "S73 1.54", "Si85": "H87 1.47, H86 1.48, H88 1.48, N92 1.78", "N92": "C93 1.50, C90 1.51, Si85 1.78"}, "loewdin_charges_e": {"S73": -0.39, "H74": 0.17, "Si85": 0.78, "N92": -0.42, "mean of all atoms": 0.03}, "gap_eV": {"r²SCAN+rVV10": 1.37, "HSE06-D3(BJ)": 1.78}, "dipole_e_Å": 0.24}, {"state": "intermediate 1", "is": "a minimum", "energy_eV": -0.54, "lengths_Å": {"H74–N92": 1.07, "Si85–S73": 3.98, "S73–H74": 2.09, "Si85–N92": 1.86}, "bonded_neighbours_Å": {"S73": "Ge49 2.17", "H74": "N92 1.07", "Si85": "H87 1.47, H88 1.47, H86 1.47, N92 1.86", "N92": "H74 1.07, C93 1.52, C90 1.54, Si85 1.86"}, "loewdin_charges_e": {"S73": -0.6, "H74": 0.29, "Si85": 0.78, "N92": -0.34, "mean of all atoms": 0.03}, "gap_eV": {"r²SCAN+rVV10": 1.33, "HSE06-D3(BJ)": 1.73}, "dipole_e_Å": 0.66}, {"state": "saddle 2", "is": "a saddle", "energy_eV": -0.28, "lengths_Å": {"H74–N92": 1.02, "Si85–S73": 2.44, "S73–H74": 2.32, "Si85–N92": 2.01}, "angles_deg": {"S73–H74–N92": 116, "Si85–N92–H74": 101, "H74–S73–Si85": 61, "N92–Si85–S73": 81}, "imaginary_wavenumber_per_cm": 87, "bonded_neighbours_Å": {"S73": "Ge49 2.22, Si85 2.44", "H74": "N92 1.02", "Si85": "H87 1.47, H86 1.50, H88 1.51, N92 2.01, S73 2.44", "N92": "H74 1.02, C93 1.51, C90 1.52, Si85 2.01"}, "loewdin_charges_e": {"S73": -0.47, "H74": 0.31, "Si85": 0.69, "N92": -0.32, "mean of all atoms": 0.03}, "gap_eV": {"r²SCAN+rVV10": 1.38, "HSE06-D3(BJ)": 1.78}, "dipole_e_Å": 0.48}, {"state": "the path's end", "is": "a minimum", "energy_eV": -0.95, "lengths_Å": {"H74–N92": 1.02, "Si85–S73": 2.15, "S73–H74": 3.29, "Si85–N92": 2.65}, "bonded_neighbours_Å": {"S73": "Si85 2.15, Ge49 2.26", "H74": "N92 1.02", "Si85": "H87 1.47, H86 1.48, H88 1.51, S73 2.15", "N92": "H74 1.02, C90 1.48, C93 1.48"}, "loewdin_charges_e": {"S73": -0.31, "H74": 0.28, "Si85": 0.62, "N92": -0.39, "mean of all atoms": 0.03}, "gap_eV": {"r²SCAN+rVV10": 1.37, "HSE06-D3(BJ)": 1.78}, "dipole_e_Å": 0.0}, {"state": "the surface after the step", "is": "a minimum", "lengths_Å": {"Si85–S73": 2.13}, "stiff_vibrations_per_cm": [2196, 2199, 2241], "bonded_neighbours_Å": {"S73": "Si85 2.13, Ge49 2.26", "Si85": "H87 1.48, H88 1.49, H86 1.49, S73 2.13"}, "loewdin_charges_e": {"S73": -0.29, "Si85": 0.62, "mean of all atoms": 0.03}, "gap_eV": {"r²SCAN+rVV10": 1.38, "HSE06-D3(BJ)": 1.78}, "band_edges_from_the_vacuum_eV": {"r²SCAN+rVV10": {"highest_filled": -5.37, "lowest_empty": -3.99}, "HSE06-D3(BJ)": {"highest_filled": -5.58, "lowest_empty": -3.8}}, "dipole_e_Å": -0.34}, {"state": "the leaving gas", "is": "a molecule of C₆H₁₅N", "lengths_Å": {"H74–N92": 1.02}, "stiff_vibrations_per_cm": [1307, 1338, 1347, 1493, 2902, 3012, 3470], "bonded_neighbours_Å": {"H74": "N92 1.02", "N92": "H74 1.02, C93 1.46, C90 1.46"}, "loewdin_charges_e": {"H74": 0.28, "N92": -0.43, "mean of all atoms": 0.03}, "homo_lumo_gap_eV": {"r²SCAN+rVV10": 5.03, "HSE06-D3(BJ)": 5.45}}]}, "structures": {"about": "Positions in Å of the reacting groups and the atoms that hold them, with the vacuum along +z. The slab is periodic in its plane, so two bonded atoms may be printed a cell apart. The minima and saddles are r²SCAN+rVV10's.", "the path's start": "Ge49 6.19 5.11 15.22; S73 5.70 5.59 17.39; H74 4.75 6.49 17.09; Si85 1.14 7.29 18.60; H86 0.42 8.15 17.60; H87 0.10 6.47 19.25; H88 2.07 6.43 17.81; C89 4.45 8.03 20.50; C90 3.45 8.54 19.47; C91 3.58 10.05 19.25; N92 2.07 8.12 19.78; C93 1.48 8.65 21.02; C94 0.24 9.50 20.73; C95 1.18 7.53 22.01; H96 4.27 8.46 21.48; H97 4.39 6.94 20.59; H98 5.47 8.29 20.20; H99 3.70 8.06 18.51; H100 2.87 10.40 18.50; H101 4.59 10.30 18.93; H102 3.38 10.60 20.17; H103 2.23 9.30 21.47; H104 -0.54 8.90 20.25; H105 0.49 10.32 20.06; H106 -0.17 9.90 21.65; H107 2.07 6.95 22.22; H108 0.80 7.95 22.95; H109 0.42 6.85 21.62", "saddle 1": "Ge49 6.19 5.10 15.39; S73 5.99 5.27 17.60; H74 4.80 6.03 18.20; Si85 2.33 6.37 18.07; H86 1.31 7.44 18.12; H87 1.76 5.13 18.62; H88 2.80 6.17 16.68; C89 5.70 8.33 19.50; C90 4.34 8.16 18.83; C91 3.42 9.30 19.27; N92 3.78 6.77 19.03; C93 3.77 6.29 20.45; C94 2.48 6.62 21.19; C95 4.05 4.79 20.52; H96 5.61 8.53 20.57; H97 6.34 7.46 19.34; H98 6.20 9.20 19.05; H99 4.49 8.23 17.75; H100 2.41 9.22 18.86; H101 3.84 10.25 18.91; H102 3.36 9.36 20.35; H103 4.59 6.80 20.94; H104 1.64 6.04 20.80; H105 2.22 7.68 21.11; H106 2.58 6.37 22.24; H107 5.01 4.54 20.07; H108 4.08 4.48 21.56; H109 3.28 4.21 20.02", "saddle 2": "Ge49 6.20 5.14 15.37; S73 5.92 5.62 17.51; H74 5.48 7.19 19.16; Si85 3.60 6.26 17.94; H86 2.36 7.08 18.15; H87 3.35 5.07 18.77; H88 3.40 6.04 16.46; C89 5.70 9.65 19.49; C90 4.52 8.94 18.85; C91 3.22 9.68 19.16; N92 4.50 7.47 19.26; C93 4.16 7.23 20.71; C94 2.68 6.97 20.97; C95 5.01 6.07 21.22; H96 5.57 9.77 20.56; H97 6.64 9.12 19.30; H98 5.80 10.64 19.05; H99 4.67 8.91 17.77; H100 2.35 9.17 18.76; H101 3.27 10.66 18.69; H102 3.10 9.82 20.23; H103 4.45 8.13 21.25; H104 2.36 6.01 20.57; H105 2.04 7.75 20.56; H106 2.53 6.95 22.05; H107 6.08 6.30 21.12; H108 4.80 5.89 22.27; H109 4.80 5.16 20.66", "the path's end": "Ge49 6.26 5.04 15.27; S73 5.91 5.46 17.46; H74 6.29 8.47 18.72; Si85 4.41 6.97 17.12; H86 5.00 8.25 16.65; H87 3.31 6.96 18.10; H88 3.76 6.45 15.86; C89 5.52 10.77 19.64; C90 4.67 9.61 19.12; C91 3.32 9.56 19.81; N92 5.39 8.32 19.17; C93 5.64 7.77 20.53; C94 4.68 6.63 20.85; C95 7.09 7.30 20.63; H96 5.73 10.67 20.71; H97 6.47 10.83 19.11; H98 5.00 11.72 19.50; H99 4.49 9.79 18.05; H100 2.70 8.75 19.43; H101 2.79 10.50 19.63; H102 3.42 9.44 20.89; H103 5.50 8.57 21.27; H104 4.85 5.79 20.17; H105 3.64 6.95 20.74; H106 4.83 6.28 21.87; H107 7.78 8.13 20.46; H108 7.29 6.88 21.62; H109 7.28 6.52 19.89"}, "run_times": ["search for the step's paths with the learned potential PET-MAD and D3(BJ) (109 atoms): 3,605 s on 16 vCPUs (AMD EPYC).", "first guesses at the step's saddles with the learned potential PET-MAD and D3(BJ) (109 atoms): 297 s on 16 vCPUs (Intel Xeon).", "searches for saddles and their ends with a learned potential, and not DFT, 3 runs (109 atoms): 11 to 103 s each on one shared H100.", "turning groups about their bonds, with no energies: 3 s on 4 vCPUs (AMD EPYC).", "relaxations with a learned potential, and not DFT, 2 runs (87 to 109 atoms): 8 to 48 s each on one shared H100.", "checks of the proposed structures with the learned potential PET-MAD and D3(BJ), 2 runs (109 atoms): 104 to 197 s each on 8 vCPUs (AMD EPYC, Intel Xeon).", "r²SCAN+rVV10 relaxation in our DFT code, with the learned potential PET-MAD choosing the steps, 10 runs (84 to 109 atoms): 72 to 466 s each on 16 vCPUs (AMD EPYC, Intel Xeon).", "r²SCAN+rVV10 single point in our DFT code, with a search for lower electronic states, 15 runs (84 to 109 atoms): 120 to 547 s each on 16 vCPUs (AMD EPYC, AMD EPYC 9755, Intel Xeon).", "r²SCAN+rVV10 relaxation of a molecule in our DFT code, with the learned potential PET-MAD choosing the steps, 3 runs (22 to 25 atoms): 37 to 68 s each on 8 vCPUs (AMD EPYC, Intel Xeon).", "r²SCAN+rVV10 single point of a molecule in our DFT code, with a search for lower electronic states, 3 runs (22 to 25 atoms): 50 to 79 s each on 8 vCPUs (AMD EPYC, AMD EPYC 9755).", "r²SCAN+rVV10 search for saddles and their ends in our DFT code, with the learned potential PET-MAD choosing the steps (109 atoms): 2,299 s on 16 vCPUs (AMD EPYC).", "search for the lowest product with the learned potential PET-MAD and D3(BJ) (109 atoms): 326 s on 16 vCPUs (AMD EPYC).", "rev-vdW-DF2 single point of a molecule in our DFT code, with a search for lower electronic states, 2 runs (22 to 25 atoms): 27 to 55 s each on 8 vCPUs (AMD EPYC, Intel Xeon).", "RPBE single point of a molecule in our DFT code, with a search for lower electronic states, 2 runs (22 to 25 atoms): 16 to 28 s each on 8 vCPUs (AMD EPYC, Intel Xeon).", "HSE06-D3(BJ) single point of a molecule in our DFT code, with a search for lower electronic states (25 atoms): 13 s on one H200.", "ωB97M-V single point of a molecule in our DFT code, with a search for lower electronic states (25 atoms): 14 s on one H200.", "HSE06-D3(BJ) single point of a molecule in our DFT code, with a search for lower electronic states (22 atoms): 9 s on one H100.", "ωB97M-V single point of a molecule in our DFT code, with a search for lower electronic states (22 atoms): 13 s on one H100.", "rev-vdW-DF2 single point in our DFT code, with a search for lower electronic states (84 atoms): 109 s on 16 vCPUs (AMD EPYC).", "RPBE single point in our DFT code, with a search for lower electronic states (84 atoms): 104 s on 16 vCPUs (AMD EPYC).", "HSE06-D3(BJ) single point in our DFT code, with a search for lower electronic states (84 atoms): 28 s on one H200.", "ωB97M-V single point in our DFT code, with a search for lower electronic states (84 atoms): 65 s on one H200.", "rev-vdW-DF2 single points on 6 structures in our DFT code, with a search for lower electronic states (109 atoms): 1,267 s on 16 vCPUs (Intel Xeon).", "RPBE single points on 6 structures in our DFT code, with a search for lower electronic states (109 atoms): 764 s on 16 vCPUs (Intel Xeon).", "HSE06-D3(BJ) single points on 6 structures in our DFT code, with a search for lower electronic states (109 atoms): 161 s on one H100.", "ωB97M-V single points on 6 structures in our DFT code, with a search for lower electronic states (109 atoms): 401 s on one H100.", "r²SCAN+rVV10 force constants by finite differences in our DFT code, 7 runs (84 to 109 atoms): 436 to 2,603 s each on 16 vCPUs (AMD EPYC, AMD EPYC 9755, Intel Xeon).", "r²SCAN+rVV10 force constants by finite differences in our DFT code, 2 runs (22 to 25 atoms): 260 to 372 s each on 8 vCPUs (AMD EPYC, AMD EPYC 9755).", "single points of a molecule or a capped cluster in HSE06-D3(BJ), ωB97M-V, r²SCAN+rVV10, in a triple-zeta basis, in our DFT code, 9 runs (6 to 31 atoms): 4 to 55 s each on 8 vCPUs (AMD EPYC, AMD EPYC 9755).", "CCSD(T) of a molecule or a capped cluster in a triple-zeta basis, with MP2 in a quadruple-zeta one, in our DFT code, 2 runs (6 to 9 atoms): 8 to 25 s each on 8 vCPUs (AMD EPYC, AMD EPYC 9755).", "CCSD(T) of a molecule or a capped cluster in a triple-zeta basis, with MP2 in a quadruple-zeta one, in our DFT code, 2 runs (22 to 25 atoms): 124 to 194 s each on 16 vCPUs (AMD EPYC, Intel Xeon).", "CCSD(T) of a molecule or a capped cluster in a triple-zeta basis, with MP2 in a quadruple-zeta one, in our DFT code, 5 runs (31 atoms): 148 to 422 s each on 32 vCPUs (AMD EPYC, Intel Xeon)."]}